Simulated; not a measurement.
{"formula": "Zr2Fe2Al", "space_group": "Cmmm", "property": "orbital make-up of the electronic states", "method": {"name": "r²SCAN, with Löwdin's projections of the states", "program": "our DFT code", "known_error": "In our tests on 61 crystals, our DFT code and VASP agreed within 0.05 eV on a centre and 1 point on a share nine times in ten, but another choice of orbitals often changes a share by 10 to 60% of itself, and typically moves a centre by 0.1 eV, or by 0.3 for an early metal's d and 0.7 for a metal's p."}, "notes": ["Our DFT code projects the states on free atoms' orbitals, made orthogonal by Löwdin's method, and our own script averages over energy, so counts and shares are approximate.", "A shell's centre is the mean energy of the middle 80% of its filled states, over all its element's atoms, and its marks are the means around their 10% and 90% points. Its count includes its share of the bonds, so a formally empty shell has one too.", "Energies are from the Fermi level, and states are counted down to −12 eV, or −17 for Zr 4d and Al 3p. A shell may have gaps between its marks, so its centre is a mean and needn't be a level. Weight in a distant band can pull a mark far out, and the centre too.", "Densities of states are of both spins, and are converged to about 5%, except beside narrow peaks and in dips. Those at the Fermi level are averaged over about 0.1 eV, so beside a steep edge they take in its tail.", "The rest of the states lies in shells that aren't named, such as most elements' outer s, or in no orbital, as between the atoms. Most metals' empty p shells aren't projected on, so their neighbours' counts and shares take in part of that weight.", "The remaining notes are on the crystal's structure and ground state.", "r²SCAN puts the magnetic metals Cr, Fe and Co too low in energy beside many of their compounds, so one that has been made can seem unstable, most of all where that element is among its competing phases.", "r²SCAN can give a metal moments that are too large, or that the real one lacks, and can choose the wrong order."], "values": {"filled_shells": {"Zr 4d": {"electrons_per_atom": 3.2, "centre_eV": -2.25, "lower_mark_eV": -4.5, "upper_mark_eV": -0.6}, "Fe 3d": {"electrons_per_atom": 6.8, "centre_eV": -2.52, "lower_mark_eV": -4.0, "upper_mark_eV": -0.9}, "Al 3p": {"electrons_per_atom": 2.4, "centre_eV": -2.5, "lower_mark_eV": -5.2, "upper_mark_eV": -0.7}}, "states_at_the_fermi_level_per_eV_per_atom": 0.55, "mean_states_per_eV_per_atom_in_ranges_from_the_fermi_level": {"−1.5 to 0 eV": 0.84, "−0.3 to 0 eV": 0.49, "0 to 0.3 eV": 0.85, "0 to 1.5 eV": 0.92}, "shares_at_the_fermi_level_percent": {"Zr 4d": 42, "Fe 3d": 40, "Al 3p": 8, "the rest": 10}, "states_at_the_fermi_level_per_eV_per_atom_of_its_element": {"Zr 4d": 0.57, "Fe 3d": 0.55, "Al 3p": 0.23}}, "structure": {"cell": {"a": 3.616, "b": 13.663, "c": 3.463}, "sites": [["Zr", "4i", 0, 0.1269, 0], ["Fe", "4j", 0, 0.3041, 0.5], ["Al", "2c", 0.5, 0, 0.5]], "relaxed_in": "r²SCAN", "starting_structure": "a guess, made by putting other elements into a structure that a learned potential had relaxed, and scaling its cell"}, "ground_state": {"method": "r²SCAN", "program": "our DFT code", "energy_above_hull_meV_per_atom": 169, "magnetic_order": "ferromagnetic"}, "notes_on_the_results": {"notes": ["Within 1.5 eV of the Fermi level the density of states, per eV and atom and averaged over about 0.1 eV, is highest (1.34) at the lower end of that range. Within 1.5 eV of the Fermi level it is lowest (0.47) at −0.15 eV."]}, "run_times": {"this_property": ["Our DFT code, r²SCAN single point with density of states (5 atoms, 10×10×10 k-mesh, 19×19×19 k-mesh for the density of states, spin-polarised): 58 s on 16 vCPUs (Intel Xeon)."]}}